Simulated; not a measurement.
{"material": "amorphous Hf₀.₉Y₀.₁O₁.₁₉N₀.₅₁ on 4H-SiC", "family": "amorphous insulators on GaN and silicon carbide", "design": {"channel": "4H-SiC", "host": "Hf", "guest": "Y", "share": 0.1, "nitrogen": 0.3}, "what": "one periodic stack of amorphous Hf₀.₉Y₀.₁O₁.₁₉N₀.₅₁ and 4H-SiC(0001), with two interfaces", "formula": "Hf33Y4C120H24N22O51Si120", "method": "Quenched from the melt with the learned potential PET-MAD, and partly relaxed in r²SCAN with the channel's inner planes held. The barriers use this stack's line-up, HSE06 edges for the channel, and dielectric-dependent PBE0 edges for the vibrating glass. The channel is two mirrored halves, whose backs are capped with hydrogen and face each other across a gap.", "check_against_measurements": {"summary": "Barriers for holes were compared with 18 photoemission values from three groups, mostly of simple oxides on GaN. A change of insulator within one group's values was 0.63 eV off, against 1.03 eV for predicting no change, but among the metal oxides alone it was hardly better than predicting no change. Barriers for electrons failed the same check (1.6 eV off, no better than no change), and oxynitrides, the interface's own dipole and the other properties are unchecked.", "properties": {"barrier for holes": {"bar": "missed, with an error in a change of 0.63 eV, where 0.5 was allowed and predicting no change gives 1.03", "least_change_taken_as_resolved": "0.65 eV"}}, "failed": {"barrier for electrons": "an error in a change of 1.63 eV, against a bar of 0.50 and 1.60 for predicting no change"}}, "known_limit": "Against 12 measured cases on GaN and SiC, ten of this method's conduction edges were within about 0.8 eV, as often high as low. MgO's was about 3 eV too low, and that of an oxide of Al and Ti 1.5 eV too high. So a change in the barrier for electrons between insulators was no better than predicting none.", "caveats": ["By our own rule, a cell is partly crystallised if its cations' strongest Bragg peak is over half a perfect crystal's. Glassy ones have 0.15 to 0.4 of it, and some lie between.", "The hybrid's gaps of these glasses can miss those of real films by about 2 eV either way. Silica's is 9.9 eV against a measured 8.9 (Afanas'ev and Stesmans, 2000), and MgO's barriers on GaN are 2.3 eV for holes and 0.1 for electrons, against a measured 1.2 and 2.8 (Supardan and colleagues, 2019)."], "against_photoemission": "This very pair wasn't compared. In the check's HfO₂ on 4H-SiC, the insulator's conduction edge over the channel's valence edge is 0.23 eV above one group's measured value, and the barrier for holes is 0.57 eV above one group's measured value. Nitrogen moves the valence edge, and this design may miss by another amount.", "quench_ps": 13.8, "partly_crystallised": false, "strongest_bragg_peak_of_the_cations": 0.268, "barriers_ev": {"electrons": 0.144, "holes": 1.034}, "r2scan_gap_at_one_k_point_ev": 2.532, "largest_force_left_ev_angstrom": 0.063, "structure_from_learned_potential": {"lattice_angstrom": [[9.228, 5.328, 0.0], [-9.228, 5.328, 0.0], [0.0, 0.0, 43.879]], "sites_fractional": [["Si", 0.9945, 0.4993, 0.6266], ["Si", 0.1607, 0.8306, 0.6245], ["Si", 0.9924, 0.9967, 0.6247], ["Si", 0.1568, 0.33, 0.6237], ["Si", 0.3256, 0.6621, 0.6237], ["Si", 0.3244, 0.1656, 0.6252], ["Si", 0.4916, 0.4966, 0.624], ["Si", 0.6587, 0.8282, 0.6247], ["Si", 0.4909, 0.9949, 0.6239], ["Si", 0.6584, 0.3306, 0.6245], ["Si", 0.826, 0.664, 0.6244], ["Si", 0.8277, 0.1668, 0.625], ["C", 0.1605, 0.6647, 0.6104], ["C", 0.3267, 0.9985, 0.6107], ["C", 0.1587, 0.1639, 0.61], ["C", 0.3261, 0.496, 0.6099], ["C", 0.4944, 0.8303, 0.6102], ["C", 0.4929, 0.3311, 0.6103], ["C", 0.6601, 0.6637, 0.6105], ["C", 0.8255, 0.9972, 0.6107], ["C", 0.6593, 0.1631, 0.6105], ["C", 0.8276, 0.498, 0.611], ["C", 0.9942, 0.8303, 0.6106], ["C", 0.993, 0.3329, 0.6104], ["Si", 0.1653, 0.6662, 0.5674], ["Si", 0.3322, 0.9998, 0.5673], ["Si", 0.1652, 0.1661, 0.5672], ["Si", 0.332, 0.4991, 0.567], ["Si", 0.4995, 0.8332, 0.5671], ["Si", 0.4988, 0.3329, 0.5673], ["Si", 0.6657, 0.6662, 0.5671], ["Si", 0.8319, 0.9997, 0.5675], ["Si", 0.6656, 0.166, 0.5673], ["Si", 0.8327, 0.4997, 0.5676], ["Si", 0.9991, 0.8327, 0.5673], ["Si", 0.9987, 0.3334, 0.5674], ["C", 0.1667, 0.5, 0.5529], ["C", 0.3333, 0.8333, 0.5529], ["C", 0.1667, 1.0, 0.5529], ["C", 0.3333, 0.3333, 0.5529], ["C", 0.5, 0.6667, 0.5529], ["C", 0.5, 0.1667, 0.5529], ["C", 0.6667, 0.5, 0.5529], ["C", 0.8333, 0.8333, 0.5529], ["C", 0.6667, 1.0, 0.5529], ["C", 0.8333, 0.3333, 0.5529], ["C", 0.0, 0.6667, 0.5529], ["C", 0.0, 0.1667, 0.5529], ["Si", 0.1667, 0.5, 0.5098], ["Si", 0.3333, 0.8333, 0.5098], ["Si", 0.1667, 1.0, 0.5098], ["Si", 0.3333, 0.3333, 0.5098], ["Si", 0.5, 0.6667, 0.5098], ["Si", 0.5, 0.1667, 0.5098], ["Si", 0.6667, 0.5, 0.5098], ["Si", 0.8333, 0.8333, 0.5098], ["Si", 0.6667, 1.0, 0.5098], ["Si", 0.8333, 0.3333, 0.5098], ["Si", 0.0, 0.6667, 0.5098], ["Si", 0.0, 0.1667, 0.5098], ["C", 0.1667, 0.6667, 0.4954], ["C", 0.3333, 0.0, 0.4954], ["C", 0.1667, 0.1667, 0.4954], ["C", 0.3333, 0.5, 0.4954], ["C", 0.5, 0.8333, 0.4954], ["C", 0.5, 0.3333, 0.4954], ["C", 0.6667, 0.6667, 0.4954], ["C", 0.8333, 0.0, 0.4954], ["C", 0.6667, 0.1667, 0.4954], ["C", 0.8333, 0.5, 0.4954], ["C", 0.0, 0.8333, 0.4954], ["C", 0.0, 0.3333, 0.4954], ["Si", 0.1667, 0.6667, 0.4524], ["Si", 0.3333, 0.0, 0.4524], ["Si", 0.1667, 0.1667, 0.4524], ["Si", 0.3333, 0.5, 0.4524], ["Si", 0.5, 0.8333, 0.4524], ["Si", 0.5, 0.3333, 0.4524], ["Si", 0.6667, 0.6667, 0.4524], ["Si", 0.8333, 0.0, 0.4524], ["Si", 0.6667, 0.1667, 0.4524], ["Si", 0.8333, 0.5, 0.4524], ["Si", 0.0, 0.8333, 0.4524], ["Si", 0.0, 0.3333, 0.4524], ["C", 1.0, 0.5, 0.4382], ["C", 0.1667, 0.8333, 0.4382], ["C", 0.0, 0.0, 0.4382], ["C", 0.1667, 0.3333, 0.4382], ["C", 0.3333, 0.6667, 0.4382], ["C", 0.3333, 0.1667, 0.4382], ["C", 0.5, 0.5, 0.4382], ["C", 0.6667, 0.8333, 0.4382], ["C", 0.5, 1.0, 0.4382], ["C", 0.6667, 0.3333, 0.4382], ["C", 0.8333, 0.6667, 0.4382], ["C", 0.8333, 0.1667, 0.4382], ["Si", 1.0, 0.5, 0.395], ["Si", 0.1667, 0.8333, 0.395], ["Si", 0.0, 0.0, 0.395], ["Si", 0.1667, 0.3333, 0.395], ["Si", 0.3333, 0.6667, 0.395], ["Si", 0.3333, 0.1667, 0.395], ["Si", 0.5, 0.5, 0.395], ["Si", 0.6667, 0.8333, 0.395], ["Si", 0.5, 1.0, 0.395], ["Si", 0.6667, 0.3333, 0.395], ["Si", 0.8333, 0.6667, 0.395], ["Si", 0.8333, 0.1667, 0.395], ["C", 0.1667, 0.6667, 0.3806], ["C", 0.3333, 0.0, 0.3806], ["C", 0.1667, 0.1667, 0.3806], ["C", 0.3333, 0.5, 0.3806], ["C", 0.5, 0.8333, 0.3806], ["C", 0.5, 0.3333, 0.3806], ["C", 0.6667, 0.6667, 0.3806], ["C", 0.8333, 0.0, 0.3806], ["C", 0.6667, 0.1667, 0.3806], ["C", 0.8333, 0.5, 0.3806], ["C", 0.0, 0.8333, 0.3806], ["C", 0.0, 0.3333, 0.3806], ["H", 0.1667, 0.6667, 0.3563], ["H", 0.3333, 0.0, 0.3563], ["H", 0.1667, 0.1667, 0.3563], ["H", 0.3333, 0.5, 0.3563], ["H", 0.5, 0.8333, 0.3563], ["H", 0.5, 0.3333, 0.3563], ["H", 0.6667, 0.6667, 0.3563], ["H", 0.8333, 0.0, 0.3563], ["H", 0.6667, 0.1667, 0.3563], ["H", 0.8333, 0.5, 0.3563], ["H", 0.0, 0.8333, 0.3563], ["H", 0.0, 0.3333, 0.3563], ["Si", 0.0053, 0.5073, 0.9993], ["Si", 0.1746, 0.8437, 0.9989], ["Si", 0.0056, 0.0105, 0.9992], ["Si", 0.1727, 0.3428, 0.0003], ["Si", 0.3384, 0.6731, 0.0004], ["Si", 0.3366, 0.1788, 0.0006], ["Si", 0.5064, 0.5106, 0.9972], ["Si", 0.6705, 0.8427, 0.9987], ["Si", 0.5078, 0.008, 0.0018], ["Si", 0.6708, 0.3395, 0.9999], ["Si", 0.8418, 0.6758, 0.0015], ["Si", 0.8422, 0.178, 0.0001], ["C", 0.1709, 0.675, 0.014], ["C", 0.3391, 0.0102, 0.0136], ["C", 0.1702, 0.1743, 0.0146], ["C", 0.34, 0.5069, 0.014], ["C", 0.5048, 0.8399, 0.0147], ["C", 0.5043, 0.3424, 0.0133], ["C", 0.6722, 0.6755, 0.0132], ["C", 0.8372, 0.0066, 0.0135], ["C", 0.6728, 0.1748, 0.0147], ["C", 0.8376, 0.5058, 0.0141], ["C", 0.0075, 0.8431, 0.0138], ["C", 0.0068, 0.3429, 0.0144], ["Si", 0.1671, 0.668, 0.0571], ["Si", 0.3339, 0.0015, 0.0573], ["Si", 0.1671, 0.1678, 0.0575], ["Si", 0.3347, 0.501, 0.0571], ["Si", 0.501, 0.8342, 0.0575], ["Si", 0.5005, 0.3352, 0.057], ["Si", 0.6671, 0.6681, 0.0569], ["Si", 0.8337, 0.0007, 0.0569], ["Si", 0.6678, 0.1682, 0.0576], ["Si", 0.8341, 0.5006, 0.0573], ["Si", 0.0014, 0.8351, 0.0572], ["Si", 0.0013, 0.3352, 0.0574], ["C", 0.1667, 0.5, 0.0716], ["C", 0.3333, 0.8333, 0.0716], ["C", 0.1667, 1.0, 0.0716], ["C", 0.3333, 0.3333, 0.0716], ["C", 0.5, 0.6667, 0.0716], ["C", 0.5, 0.1667, 0.0716], ["C", 0.6667, 0.5, 0.0716], ["C", 0.8333, 0.8333, 0.0716], ["C", 0.6667, 1.0, 0.0716], ["C", 0.8333, 0.3333, 0.0716], ["C", 0.0, 0.6667, 0.0716], ["C", 0.0, 0.1667, 0.0716], ["Si", 0.1667, 0.5, 0.1148], ["Si", 0.3333, 0.8333, 0.1148], ["Si", 0.1667, 1.0, 0.1148], ["Si", 0.3333, 0.3333, 0.1148], ["Si", 0.5, 0.6667, 0.1148], ["Si", 0.5, 0.1667, 0.1148], ["Si", 0.6667, 0.5, 0.1148], ["Si", 0.8333, 0.8333, 0.1148], ["Si", 0.6667, 1.0, 0.1148], ["Si", 0.8333, 0.3333, 0.1148], ["Si", 0.0, 0.6667, 0.1148], ["Si", 0.0, 0.1667, 0.1148], ["C", 0.1667, 0.6667, 0.1291], ["C", 0.3333, 0.0, 0.1291], ["C", 0.1667, 0.1667, 0.1291], ["C", 0.3333, 0.5, 0.1291], ["C", 0.5, 0.8333, 0.1291], ["C", 0.5, 0.3333, 0.1291], ["C", 0.6667, 0.6667, 0.1291], ["C", 0.8333, 0.0, 0.1291], ["C", 0.6667, 0.1667, 0.1291], ["C", 0.8333, 0.5, 0.1291], ["C", 0.0, 0.8333, 0.1291], ["C", 0.0, 0.3333, 0.1291], ["Si", 0.1667, 0.6667, 0.1722], ["Si", 0.3333, 0.0, 0.1722], ["Si", 0.1667, 0.1667, 0.1722], ["Si", 0.3333, 0.5, 0.1722], ["Si", 0.5, 0.8333, 0.1722], ["Si", 0.5, 0.3333, 0.1722], ["Si", 0.6667, 0.6667, 0.1722], ["Si", 0.8333, 0.0, 0.1722], ["Si", 0.6667, 0.1667, 0.1722], ["Si", 0.8333, 0.5, 0.1722], ["Si", 0.0, 0.8333, 0.1722], ["Si", 0.0, 0.3333, 0.1722], ["C", 1.0, 0.5, 0.1864], ["C", 0.1667, 0.8333, 0.1864], ["C", 0.0, 0.0, 0.1864], ["C", 0.1667, 0.3333, 0.1864], ["C", 0.3333, 0.6667, 0.1864], ["C", 0.3333, 0.1667, 0.1864], ["C", 0.5, 0.5, 0.1864], ["C", 0.6667, 0.8333, 0.1864], ["C", 0.5, 1.0, 0.1864], ["C", 0.6667, 0.3333, 0.1864], ["C", 0.8333, 0.6667, 0.1864], ["C", 0.8333, 0.1667, 0.1864], ["Si", 1.0, 0.5, 0.2295], ["Si", 0.1667, 0.8333, 0.2295], ["Si", 0.0, 0.0, 0.2295], ["Si", 0.1667, 0.3333, 0.2295], ["Si", 0.3333, 0.6667, 0.2295], ["Si", 0.3333, 0.1667, 0.2295], ["Si", 0.5, 0.5, 0.2295], ["Si", 0.6667, 0.8333, 0.2295], ["Si", 0.5, 1.0, 0.2295], ["Si", 0.6667, 0.3333, 0.2295], ["Si", 0.8333, 0.6667, 0.2295], ["Si", 0.8333, 0.1667, 0.2295], ["C", 0.1667, 0.6667, 0.2439], ["C", 0.3333, 0.0, 0.2439], ["C", 0.1667, 0.1667, 0.2439], ["C", 0.3333, 0.5, 0.2439], ["C", 0.5, 0.8333, 0.2439], ["C", 0.5, 0.3333, 0.2439], ["C", 0.6667, 0.6667, 0.2439], ["C", 0.8333, 0.0, 0.2439], ["C", 0.6667, 0.1667, 0.2439], ["C", 0.8333, 0.5, 0.2439], ["C", 0.0, 0.8333, 0.2439], ["C", 0.0, 0.3333, 0.2439], ["H", 0.1667, 0.6667, 0.2683], ["H", 0.3333, 0.0, 0.2683], ["H", 0.1667, 0.1667, 0.2683], ["H", 0.3333, 0.5, 0.2683], ["H", 0.5, 0.8333, 0.2683], ["H", 0.5, 0.3333, 0.2683], ["H", 0.6667, 0.6667, 0.2683], ["H", 0.8333, 0.0, 0.2683], ["H", 0.6667, 0.1667, 0.2683], ["H", 0.8333, 0.5, 0.2683], ["H", 0.0, 0.8333, 0.2683], ["H", 0.0, 0.3333, 0.2683], ["Y", 0.7027, 0.0542, 0.9315], ["Y", 0.2846, 0.7537, 0.8166], ["O", 0.6476, 0.3186, 0.6616], ["O", 0.1565, 0.8318, 0.6627], ["Hf", 0.4944, 0.6837, 0.9328], ["O", 0.4856, 0.4956, 0.662], ["O", 0.7871, 0.5715, 0.7172], ["O", 0.6486, 0.0002, 0.7746], ["Hf", 0.8322, 0.7082, 0.8059], ["Hf", 0.6478, 0.6133, 0.6961], ["Hf", 0.6693, 0.2458, 0.8727], ["O", 0.4279, 0.7153, 0.8439], ["Y", 0.7733, 0.4123, 0.7547], ["Hf", 0.0221, 0.0049, 0.7429], ["Hf", 0.7806, 0.1063, 0.8101], ["N", 0.015, 0.02, 0.9598], ["N", 0.6298, 0.9786, 0.7147], ["O", 0.236, 0.1578, 0.7239], ["Hf", 0.4526, 0.8035, 0.6923], ["O", 0.4482, 0.7156, 0.7781], ["O", 0.9757, 0.9865, 0.6615], ["O", 0.6584, 0.8484, 0.9605], ["O", 0.5155, 0.0165, 0.964], ["O", 0.7682, 0.7171, 0.9127], ["Hf", 0.9805, 0.6614, 0.6921], ["O", 0.1474, 0.3227, 0.8961], ["O", 0.0399, 0.7183, 0.907], ["N", 0.6581, 0.6362, 0.8424], ["O", 0.4459, 0.5364, 0.8962], ["N", 0.3416, 0.6735, 0.9617], ["N", 0.5187, 0.0748, 0.9031], ["O", 0.6088, 0.5104, 0.7835], ["Hf", 0.1326, 0.9599, 0.866], ["O", 0.1511, 0.3322, 0.6615], ["N", 0.9632, 0.9875, 0.896], ["N", 0.0912, 0.8603, 0.7205], ["O", 0.4795, 0.9837, 0.6625], ["N", 0.5234, 0.5273, 0.9576], ["O", 0.3514, 0.4393, 0.8385], ["Hf", 0.4835, 0.9998, 0.7505], ["Y", 0.4241, 0.3102, 0.7592], ["Hf", 0.2763, 0.5832, 0.7497], ["Hf", 0.5001, 0.596, 0.8068], ["N", 0.1491, 0.5875, 0.7829], ["N", 0.3251, 0.794, 0.7282], ["O", 0.0036, 0.8558, 0.7782], ["Hf", 0.3707, 0.0414, 0.9384], ["N", 0.9484, 0.7745, 0.8484], ["O", 0.5117, 0.6775, 0.7188], ["O", 0.331, 0.6657, 0.6605], ["Hf", 0.9774, 0.8516, 0.9318], ["O", 0.4651, 0.1153, 0.7156], ["O", 0.823, 0.2023, 0.8903], ["Hf", 0.4325, 0.1075, 0.8181], ["N", 0.1878, 0.8562, 0.9582], ["O", 0.018, 0.1238, 0.7789], ["O", 0.544, 0.1969, 0.7736], ["Hf", 0.9847, 0.4497, 0.8139], ["O", 0.8073, 0.2995, 0.7169], ["Hf", 0.1055, 0.7504, 0.7583], ["Hf", 0.003, 0.3555, 0.6951], ["N", 0.3043, 0.9376, 0.8489], ["N", 0.3226, 0.711, 0.9018], ["O", 0.8347, 0.292, 0.7864], ["O", 0.817, 0.417, 0.8429], ["N", 0.6968, 0.4433, 0.8937], ["O", 0.216, 0.0405, 0.9097], ["Hf", 0.6528, 0.1697, 0.6882], ["O", 0.6512, 0.816, 0.6633], ["N", 0.1081, 0.5809, 0.852], ["N", 0.3074, 0.1668, 0.6639], ["O", 0.8171, 0.9897, 0.8437], ["O", 0.7141, 0.7938, 0.7907], ["Hf", 0.2671, 0.5382, 0.8723], ["O", 0.8175, 0.6628, 0.6625], ["O", 0.1382, 0.1269, 0.8466], ["O", 0.9073, 0.586, 0.7866], ["Hf", 0.1558, 0.1911, 0.9337], ["N", 0.8263, 0.1717, 0.6645], ["Hf", 0.5362, 0.4585, 0.8673], ["O", 0.6213, 0.8618, 0.8965], ["Hf", 0.2663, 0.0063, 0.6944], ["O", 0.1776, 0.3362, 0.963], ["O", 0.0133, 0.5166, 0.9618], ["O", 0.855, 0.6794, 0.9633], ["Hf", 0.1703, 0.2538, 0.8084], ["O", 0.4983, 0.2662, 0.8494], ["Hf", 0.6896, 0.5143, 0.938], ["Hf", 0.4613, 0.8997, 0.8747], ["O", 0.3033, 0.1756, 0.7979], ["O", 0.0289, 0.5682, 0.7282], ["Hf", 0.1756, 0.6737, 0.9384], ["O", 0.3315, 0.1843, 0.9612], ["N", 0.6094, 0.0845, 0.8367], ["O", 0.8487, 0.1878, 0.9637], ["O", 0.4931, 0.422, 0.7153], ["Hf", 0.6502, 0.8367, 0.75], ["Hf", 0.93, 0.595, 0.8704], ["Hf", 0.829, 0.9962, 0.689], ["O", 0.6703, 0.3471, 0.9624], ["Hf", 0.7695, 0.8228, 0.873], ["O", 0.9838, 0.151, 0.7142], ["Hf", 0.3048, 0.3262, 0.6904], ["Hf", 0.9773, 0.167, 0.8708], ["N", 0.8154, 0.8553, 0.7239], ["O", 0.3133, 0.4299, 0.7782], ["N", 0.0035, 0.2771, 0.8295], ["O", 0.2067, 0.4341, 0.7155], ["O", 0.3137, 0.9187, 0.7818], ["N", 0.9983, 0.5067, 0.6657]]}, "structure_after_r2scan": {"lattice_angstrom": [[9.228, 5.328, 0.0], [-9.228, 5.328, 0.0], [0.0, 0.0, 43.879]], "sites_fractional": [["Si", 0.994, 0.496, 0.6266], ["Si", 0.1593, 0.8268, 0.6238], ["Si", 0.9924, 0.9938, 0.6243], ["Si", 0.1562, 0.3272, 0.6235], ["Si", 0.3248, 0.6596, 0.6237], ["Si", 0.3239, 0.1622, 0.6246], ["Si", 0.4906, 0.4932, 0.6236], ["Si", 0.6581, 0.8255, 0.6245], ["Si", 0.4886, 0.9919, 0.6244], ["Si", 0.6579, 0.3281, 0.6248], ["Si", 0.8254, 0.6609, 0.624], ["Si", 0.8274, 0.1639, 0.6254], ["C", 0.16, 0.6617, 0.6102], ["C", 0.3259, 0.9954, 0.6104], ["C", 0.1583, 0.1616, 0.6098], ["C", 0.3255, 0.4939, 0.6098], ["C", 0.4937, 0.8286, 0.6104], ["C", 0.493, 0.3285, 0.6101], ["C", 0.6593, 0.661, 0.6104], ["C", 0.8253, 0.9948, 0.6107], ["C", 0.6582, 0.1603, 0.611], ["C", 0.8269, 0.4951, 0.6109], ["C", 0.9933, 0.8276, 0.6102], ["C", 0.9923, 0.33, 0.6103], ["Si", 0.1651, 0.6654, 0.5673], ["Si", 0.3322, 0.9993, 0.5672], ["Si", 0.1652, 0.1658, 0.5671], ["Si", 0.3318, 0.4987, 0.567], ["Si", 0.4994, 0.833, 0.5672], ["Si", 0.4988, 0.3324, 0.5672], ["Si", 0.6656, 0.6657, 0.5671], ["Si", 0.8318, 0.9993, 0.5675], ["Si", 0.6652, 0.1653, 0.5676], ["Si", 0.8325, 0.499, 0.5676], ["Si", 0.9989, 0.8322, 0.5672], ["Si", 0.9985, 0.3329, 0.5674], ["C", 0.1667, 0.5, 0.5529], ["C", 0.3333, 0.8333, 0.5529], ["C", 0.1667, 1.0, 0.5529], ["C", 0.3333, 0.3333, 0.5529], ["C", 0.5, 0.6667, 0.5529], ["C", 0.5, 0.1667, 0.5529], ["C", 0.6667, 0.5, 0.5529], ["C", 0.8333, 0.8333, 0.5529], ["C", 0.6667, 1.0, 0.5529], ["C", 0.8333, 0.3333, 0.5529], ["C", 0.0, 0.6667, 0.5529], ["C", 0.0, 0.1667, 0.5529], ["Si", 0.1667, 0.5, 0.5098], ["Si", 0.3333, 0.8333, 0.5098], ["Si", 0.1667, 1.0, 0.5098], ["Si", 0.3333, 0.3333, 0.5098], ["Si", 0.5, 0.6667, 0.5098], ["Si", 0.5, 0.1667, 0.5098], ["Si", 0.6667, 0.5, 0.5098], ["Si", 0.8333, 0.8333, 0.5098], ["Si", 0.6667, 1.0, 0.5098], ["Si", 0.8333, 0.3333, 0.5098], ["Si", 0.0, 0.6667, 0.5098], ["Si", 0.0, 0.1667, 0.5098], ["C", 0.1667, 0.6667, 0.4954], ["C", 0.3333, 0.0, 0.4954], ["C", 0.1667, 0.1667, 0.4954], ["C", 0.3333, 0.5, 0.4954], ["C", 0.5, 0.8333, 0.4954], ["C", 0.5, 0.3333, 0.4954], ["C", 0.6667, 0.6667, 0.4954], ["C", 0.8333, 0.0, 0.4954], ["C", 0.6667, 0.1667, 0.4954], ["C", 0.8333, 0.5, 0.4954], ["C", 0.0, 0.8333, 0.4954], ["C", 0.0, 0.3333, 0.4954], ["Si", 0.1667, 0.6667, 0.4524], ["Si", 0.3333, 0.0, 0.4524], ["Si", 0.1667, 0.1667, 0.4524], ["Si", 0.3333, 0.5, 0.4524], ["Si", 0.5, 0.8333, 0.4524], ["Si", 0.5, 0.3333, 0.4524], ["Si", 0.6667, 0.6667, 0.4524], ["Si", 0.8333, 0.0, 0.4524], ["Si", 0.6667, 0.1667, 0.4524], ["Si", 0.8333, 0.5, 0.4524], ["Si", 0.0, 0.8333, 0.4524], ["Si", 0.0, 0.3333, 0.4524], ["C", 1.0, 0.5, 0.4382], ["C", 0.1667, 0.8333, 0.4382], ["C", 0.0, 0.0, 0.4382], ["C", 0.1667, 0.3333, 0.4382], ["C", 0.3333, 0.6667, 0.4382], ["C", 0.3333, 0.1667, 0.4382], ["C", 0.5, 0.5, 0.4382], ["C", 0.6667, 0.8333, 0.4382], ["C", 0.5, 1.0, 0.4382], ["C", 0.6667, 0.3333, 0.4382], ["C", 0.8333, 0.6667, 0.4382], ["C", 0.8333, 0.1667, 0.4382], ["Si", 1.0, 0.5, 0.395], ["Si", 0.1667, 0.8333, 0.395], ["Si", 0.0, 0.0, 0.395], ["Si", 0.1667, 0.3333, 0.395], ["Si", 0.3333, 0.6667, 0.395], ["Si", 0.3333, 0.1667, 0.395], ["Si", 0.5, 0.5, 0.395], ["Si", 0.6667, 0.8333, 0.395], ["Si", 0.5, 1.0, 0.395], ["Si", 0.6667, 0.3333, 0.395], ["Si", 0.8333, 0.6667, 0.395], ["Si", 0.8333, 0.1667, 0.395], ["C", 0.1667, 0.6667, 0.3806], ["C", 0.3333, 0.0, 0.3806], ["C", 0.1667, 0.1667, 0.3806], ["C", 0.3333, 0.5, 0.3806], ["C", 0.5, 0.8333, 0.3806], ["C", 0.5, 0.3333, 0.3806], ["C", 0.6667, 0.6667, 0.3806], ["C", 0.8333, 0.0, 0.3806], ["C", 0.6667, 0.1667, 0.3806], ["C", 0.8333, 0.5, 0.3806], ["C", 0.0, 0.8333, 0.3806], ["C", 0.0, 0.3333, 0.3806], ["H", 0.1667, 0.6667, 0.3563], ["H", 0.3333, 0.0, 0.3563], ["H", 0.1667, 0.1667, 0.3563], ["H", 0.3333, 0.5, 0.3563], ["H", 0.5, 0.8333, 0.3563], ["H", 0.5, 0.3333, 0.3563], ["H", 0.6667, 0.6667, 0.3563], ["H", 0.8333, 0.0, 0.3563], ["H", 0.6667, 0.1667, 0.3563], ["H", 0.8333, 0.5, 0.3563], ["H", 0.0, 0.8333, 0.3563], ["H", 0.0, 0.3333, 0.3563], ["Si", 0.0066, 0.5027, 0.9996], ["Si", 0.1773, 0.8395, 0.9986], ["Si", 0.0071, 0.0057, 0.9989], ["Si", 0.174, 0.338, 0.0003], ["Si", 0.3412, 0.669, 0.0008], ["Si", 0.3393, 0.1748, 0.0008], ["Si", 0.5084, 0.5057, 0.9977], ["Si", 0.6718, 0.8379, 0.9992], ["Si", 0.5109, 0.0048, 0.0022], ["Si", 0.6725, 0.3356, 0.0005], ["Si", 0.8427, 0.6708, 0.0016], ["Si", 0.8433, 0.1738, 0.0002], ["C", 0.1728, 0.6712, 0.0139], ["C", 0.3411, 0.0065, 0.0137], ["C", 0.1718, 0.1702, 0.0146], ["C", 0.3411, 0.5025, 0.0142], ["C", 0.5066, 0.8365, 0.0151], ["C", 0.506, 0.3385, 0.0138], ["C", 0.674, 0.6718, 0.0135], ["C", 0.8389, 0.0031, 0.0136], ["C", 0.6749, 0.1718, 0.0151], ["C", 0.8394, 0.5023, 0.0144], ["C", 0.009, 0.8387, 0.0136], ["C", 0.0083, 0.339, 0.0145], ["Si", 0.1673, 0.6674, 0.0571], ["Si", 0.3341, 0.0008, 0.0573], ["Si", 0.1672, 0.1671, 0.0574], ["Si", 0.3348, 0.5, 0.0571], ["Si", 0.5013, 0.8336, 0.0576], ["Si", 0.5006, 0.3345, 0.0571], ["Si", 0.6674, 0.6675, 0.0569], ["Si", 0.834, 1.0, 0.0569], ["Si", 0.6682, 0.1677, 0.0577], ["Si", 0.8344, 0.5, 0.0574], ["Si", 0.0018, 0.8344, 0.0571], ["Si", 0.0015, 0.3345, 0.0573], ["C", 0.1667, 0.5, 0.0716], ["C", 0.3333, 0.8333, 0.0716], ["C", 0.1667, 1.0, 0.0716], ["C", 0.3333, 0.3333, 0.0716], ["C", 0.5, 0.6667, 0.0716], ["C", 0.5, 0.1667, 0.0716], ["C", 0.6667, 0.5, 0.0716], ["C", 0.8333, 0.8333, 0.0716], ["C", 0.6667, 1.0, 0.0716], ["C", 0.8333, 0.3333, 0.0716], ["C", 0.0, 0.6667, 0.0716], ["C", 0.0, 0.1667, 0.0716], ["Si", 0.1667, 0.5, 0.1148], ["Si", 0.3333, 0.8333, 0.1148], ["Si", 0.1667, 1.0, 0.1148], ["Si", 0.3333, 0.3333, 0.1148], ["Si", 0.5, 0.6667, 0.1148], ["Si", 0.5, 0.1667, 0.1148], ["Si", 0.6667, 0.5, 0.1148], ["Si", 0.8333, 0.8333, 0.1148], ["Si", 0.6667, 1.0, 0.1148], ["Si", 0.8333, 0.3333, 0.1148], ["Si", 0.0, 0.6667, 0.1148], ["Si", 0.0, 0.1667, 0.1148], ["C", 0.1667, 0.6667, 0.1291], ["C", 0.3333, 0.0, 0.1291], ["C", 0.1667, 0.1667, 0.1291], ["C", 0.3333, 0.5, 0.1291], ["C", 0.5, 0.8333, 0.1291], ["C", 0.5, 0.3333, 0.1291], ["C", 0.6667, 0.6667, 0.1291], ["C", 0.8333, 0.0, 0.1291], ["C", 0.6667, 0.1667, 0.1291], ["C", 0.8333, 0.5, 0.1291], ["C", 0.0, 0.8333, 0.1291], ["C", 0.0, 0.3333, 0.1291], ["Si", 0.1667, 0.6667, 0.1722], ["Si", 0.3333, 0.0, 0.1722], ["Si", 0.1667, 0.1667, 0.1722], ["Si", 0.3333, 0.5, 0.1722], ["Si", 0.5, 0.8333, 0.1722], ["Si", 0.5, 0.3333, 0.1722], ["Si", 0.6667, 0.6667, 0.1722], ["Si", 0.8333, 0.0, 0.1722], ["Si", 0.6667, 0.1667, 0.1722], ["Si", 0.8333, 0.5, 0.1722], ["Si", 0.0, 0.8333, 0.1722], ["Si", 0.0, 0.3333, 0.1722], ["C", 1.0, 0.5, 0.1864], ["C", 0.1667, 0.8333, 0.1864], ["C", 0.0, 0.0, 0.1864], ["C", 0.1667, 0.3333, 0.1864], ["C", 0.3333, 0.6667, 0.1864], ["C", 0.3333, 0.1667, 0.1864], ["C", 0.5, 0.5, 0.1864], ["C", 0.6667, 0.8333, 0.1864], ["C", 0.5, 1.0, 0.1864], ["C", 0.6667, 0.3333, 0.1864], ["C", 0.8333, 0.6667, 0.1864], ["C", 0.8333, 0.1667, 0.1864], ["Si", 1.0, 0.5, 0.2295], ["Si", 0.1667, 0.8333, 0.2295], ["Si", 0.0, 0.0, 0.2295], ["Si", 0.1667, 0.3333, 0.2295], ["Si", 0.3333, 0.6667, 0.2295], ["Si", 0.3333, 0.1667, 0.2295], ["Si", 0.5, 0.5, 0.2295], ["Si", 0.6667, 0.8333, 0.2295], ["Si", 0.5, 1.0, 0.2295], ["Si", 0.6667, 0.3333, 0.2295], ["Si", 0.8333, 0.6667, 0.2295], ["Si", 0.8333, 0.1667, 0.2295], ["C", 0.1667, 0.6667, 0.2439], ["C", 0.3333, 0.0, 0.2439], ["C", 0.1667, 0.1667, 0.2439], ["C", 0.3333, 0.5, 0.2439], ["C", 0.5, 0.8333, 0.2439], ["C", 0.5, 0.3333, 0.2439], ["C", 0.6667, 0.6667, 0.2439], ["C", 0.8333, 0.0, 0.2439], ["C", 0.6667, 0.1667, 0.2439], ["C", 0.8333, 0.5, 0.2439], ["C", 0.0, 0.8333, 0.2439], ["C", 0.0, 0.3333, 0.2439], ["H", 0.1667, 0.6667, 0.2683], ["H", 0.3333, 0.0, 0.2683], ["H", 0.1667, 0.1667, 0.2683], ["H", 0.3333, 0.5, 0.2683], ["H", 0.5, 0.8333, 0.2683], ["H", 0.5, 0.3333, 0.2683], ["H", 0.6667, 0.6667, 0.2683], ["H", 0.8333, 0.0, 0.2683], ["H", 0.6667, 0.1667, 0.2683], ["H", 0.8333, 0.5, 0.2683], ["H", 0.0, 0.8333, 0.2683], ["H", 0.0, 0.3333, 0.2683], ["Y", 0.7102, 0.0423, 0.9318], ["Y", 0.3028, 0.7372, 0.8159], ["O", 0.6479, 0.3162, 0.662], ["O", 0.1549, 0.8241, 0.6617], ["Hf", 0.4985, 0.6729, 0.9332], ["O", 0.4826, 0.4879, 0.6615], ["O", 0.7858, 0.5583, 0.7168], ["O", 0.6601, 0.9784, 0.7755], ["Hf", 0.8745, 0.7216, 0.8064], ["Hf", 0.6462, 0.5952, 0.6952], ["Hf", 0.6796, 0.2316, 0.8729], ["O", 0.4376, 0.7045, 0.8467], ["Y", 0.7794, 0.4092, 0.7569], ["Hf", 0.0306, 0.9942, 0.7411], ["Hf", 0.7905, 0.0964, 0.8101], ["N", 0.0182, 0.0107, 0.9596], ["N", 0.6338, 0.971, 0.7145], ["O", 0.2354, 0.1448, 0.7217], ["Hf", 0.4583, 0.7929, 0.6922], ["O", 0.4622, 0.69, 0.7792], ["O", 0.978, 0.9828, 0.6611], ["O", 0.6598, 0.8384, 0.961], ["O", 0.5223, 0.0129, 0.9647], ["O", 0.7751, 0.7041, 0.9125], ["Hf", 0.9801, 0.6556, 0.6916], ["O", 0.1555, 0.3071, 0.8958], ["O", 0.0504, 0.7104, 0.9069], ["N", 0.6737, 0.6195, 0.8408], ["O", 0.4594, 0.5216, 0.8964], ["N", 0.3481, 0.6684, 0.9622], ["N", 0.5264, 0.0606, 0.9038], ["O", 0.605, 0.4627, 0.7791], ["Hf", 0.1488, 0.9516, 0.8671], ["O", 0.1502, 0.3268, 0.6612], ["N", 0.9716, 0.9721, 0.8957], ["N", 0.1041, 0.8531, 0.7194], ["O", 0.4724, 0.98, 0.6636], ["N", 0.5269, 0.5191, 0.9582], ["O", 0.3661, 0.4252, 0.8369], ["Hf", 0.5001, 0.9902, 0.7505], ["Y", 0.4242, 0.2709, 0.7557], ["Hf", 0.2917, 0.5614, 0.7508], ["Hf", 0.5236, 0.5637, 0.803], ["N", 0.1604, 0.5717, 0.7819], ["N", 0.334, 0.7799, 0.7295], ["O", 0.0334, 0.8526, 0.777], ["Hf", 0.3798, 0.0367, 0.9386], ["N", 0.9642, 0.767, 0.8499], ["O", 0.5186, 0.6666, 0.7185], ["O", 0.3297, 0.6611, 0.6605], ["Hf", 0.9812, 0.839, 0.9321], ["O", 0.4682, 0.1097, 0.7176], ["O", 0.8323, 0.1845, 0.8903], ["Hf", 0.4432, 0.0917, 0.8182], ["N", 0.1927, 0.8497, 0.958], ["O", 0.023, 0.1018, 0.7787], ["O", 0.5571, 0.178, 0.7745], ["Hf", 0.9978, 0.4364, 0.814], ["O", 0.807, 0.292, 0.7178], ["Hf", 0.1323, 0.7442, 0.7555], ["Hf", 0.0036, 0.3518, 0.6955], ["N", 0.3139, 0.921, 0.849], ["N", 0.3283, 0.6922, 0.9028], ["O", 0.8426, 0.2816, 0.7868], ["O", 0.8323, 0.3997, 0.8443], ["N", 0.705, 0.4295, 0.8937], ["O", 0.2349, 0.0473, 0.9095], ["Hf", 0.6556, 0.168, 0.6885], ["O", 0.6502, 0.813, 0.663], ["N", 0.1216, 0.5687, 0.8518], ["N", 0.31, 0.1604, 0.6633], ["O", 0.8259, 0.9712, 0.8424], ["O", 0.7237, 0.753, 0.7865], ["Hf", 0.2816, 0.5259, 0.872], ["O", 0.8176, 0.657, 0.6621], ["O", 0.1486, 0.1118, 0.8461], ["O", 0.9188, 0.5764, 0.7902], ["Hf", 0.1634, 0.1834, 0.9343], ["N", 0.8263, 0.1678, 0.665], ["Hf", 0.5471, 0.4443, 0.8665], ["O", 0.6296, 0.8475, 0.8969], ["Hf", 0.2766, 0.9978, 0.692], ["O", 0.1795, 0.3284, 0.9631], ["O", 0.0158, 0.5113, 0.9621], ["O", 0.8551, 0.6695, 0.9636], ["Hf", 0.1803, 0.2356, 0.8074], ["O", 0.5075, 0.2504, 0.8496], ["Hf", 0.6908, 0.5041, 0.9376], ["Hf", 0.4652, 0.8816, 0.8754], ["O", 0.3119, 0.1556, 0.7971], ["O", 0.0272, 0.5608, 0.7275], ["Hf", 0.1813, 0.6635, 0.9389], ["O", 0.3372, 0.1786, 0.9617], ["N", 0.6195, 0.0699, 0.8374], ["O", 0.8503, 0.1816, 0.9638], ["O", 0.4891, 0.4082, 0.7144], ["Hf", 0.6604, 0.8208, 0.7495], ["Hf", 0.9429, 0.5833, 0.8704], ["Hf", 0.8323, 0.9923, 0.6885], ["O", 0.6722, 0.3421, 0.9631], ["Hf", 0.7756, 0.8071, 0.8726], ["O", 0.9869, 0.145, 0.7139], ["Hf", 0.3022, 0.3167, 0.6895], ["Hf", 0.9874, 0.1519, 0.8702], ["N", 0.8248, 0.8485, 0.7227], ["O", 0.32, 0.4034, 0.7759], ["N", 0.0151, 0.2613, 0.8288], ["O", 0.2068, 0.4235, 0.7154], ["O", 0.3324, 0.9052, 0.7825], ["N", 0.9969, 0.5, 0.6657]]}, "definitions": "The barrier for holes is the channel's valence edge less the insulator's, and that for electrons is the insulator's conduction edge less the channel's. By our own rule, the glass's valence edge passes over one filled level for every 20 anions, which in oxides usually puts it 0.2 to 0.7 eV under the highest, and with nitrogen can put it further. Its conduction edge passes over up to as many empty levels that are spread over fewer than ten atoms.", "run_times": ["r²SCAN and HSE06 on the channel's crystal (8 atoms): 8 s on 16 vCPUs (Intel Xeon).", "melt, quench and vibrations of the glass with PET-MAD, 6 runs (105 atoms): 1,625 to 1,738 s each on 4 vCPUs (AMD EPYC).", "r²SCAN relaxation of the glass in the DFT code, 6 runs (105 atoms): 248 to 1,075 s each on 16 vCPUs (AMD EPYC, Intel Xeon).", "levels of the glass in the DFT code, once with HSE06 and twice with dielectric-dependent PBE0, 6 runs (105 atoms): 567 to 941 s each on 16 vCPUs (AMD EPYC).", "melt and quench of the insulator on the channel with PET-MAD, 10 runs (278 atoms): 1,010 to 2,193 s each on 16 vCPUs (AMD EPYC, Intel Xeon).", "r²SCAN relaxation of the stack in the DFT code, 10 runs (374 atoms): 303 to 658 s each on 16 vCPUs (AMD EPYC, Intel Xeon)."]}